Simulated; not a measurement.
{"formula": "HfOS", "space_group": "P2_13", "property": "point defect", "of": {"defect": "Al on Hf's site"}, "method": {"name": "HSE06 supercell at one k-point, with the atoms held where r²SCAN left them after a search in PBEsol, and corrected for its size", "program": "VASP 6.6.1, with our DFT code for the band gap and the permittivities, and pydefect 0.10.1 for the correction", "known_error": "Only two deep acceptors' levels were checked, which were 0.06 and 0.13 eV deeper than measured; it binds localised holes less deeply than our study in r²SCAN, by up to 2 eV in the widest gaps."}, "notes": ["Charges from +1 to −1 were calculated, in a supercell of 48 atoms whose images lie 9.8 Å apart. There, at one mean-value k-point, away from Γ, VASP relaxed seven defect structures with PBEsol, and then, with r²SCAN, the best at each charge that the defect held. A relaxation stops, often at its first step in the second functional, once it is predicted to gain under 4 meV more in the first or 8 meV in the second, and that gain is counted. One that runs out of steps may have up to 50 meV left. The size correction (after Kumagai and Oba) uses a static permittivity of 15.4.", "Only the nearest neighbours are listed, so longer bonds may be left out.", "The remaining notes are on the crystal's structure and ground state.", "The gap in r²SCAN is typically 20 to 30% too narrow, by our tests.", "With spin–orbit coupling a gap in r²SCAN is usually too narrow, so it needn't be nearer the real one than the gap without."], "caution": "Some of these results are doubtful; see the notes after them.", "values": {"host_band_gap_eV": 4.01, "stable_charges": [0, -1], "further_charges_may_be_stable": true, "transition_levels": [{"charges": "0/-1", "above_valence_band_eV": 0.59, "below_conduction_band_eV": 3.42}]}, "structure": {"cell": {"a": 5.681}, "sites": [["Hf", "4a", 0.32, 0.32, 0.32], ["O", "4a", 0.9048, 0.9048, 0.9048], ["S", "4a", 0.5812, 0.5812, 0.5812]], "relaxed_in": "r²SCAN", "starting_structure": "a calculated one from the Materials Project"}, "ground_state": {"method": "r²SCAN", "program": "our DFT code", "energy_above_hull_meV_per_atom": 0, "magnetic_order": "none"}, "notes_on_the_results": {"notes": ["VASP then ran HSE06 on three of the defect's structures and on the perfect cell, with the atoms held. Those are the states that were stable in r²SCAN or might become so, and the hybrid hasn't tested any other charge. The valence-band top is the perfect cell's highest level, moved by r²SCAN's step from its k-point to the true top, and the gap of 4.0 eV is HSE06's by our DFT code. These values leave out spin–orbit coupling, which narrows the ground state's gap by 0.11 eV.", "As the Fermi level rises through the gap, the defect's charge goes from 0 to −1. (0/−1) lies 0.59 eV above the valence-band top and 3.42 eV below the conduction-band bottom. No positive state was found to be stable in the gap (but no starting structure put a second hole into the first one's distortion).", "Counting from the valence-band top, the study from r²SCAN's energies, in the same gap, has (0/−1) at 0.83 eV. That study's energy at a charge of 0 isn't plain r²SCAN's, whose self-interaction tends to spread a carrier. The trapped hole's energy is taken from its orbital, as calculated in the same structure without that carrier.", "At a charge of −1, it has 3 O at 1.88 Å and 1 S at 2.38 Å, where Hf had 3 O at 2.08 Å and 4 S at 2.57 to 2.71 Å (of which 3 S are now 2.97 Å away), and lies 0.3 Å off the site. At a charge of 0, with one unpaired electron and 63% of the atoms' spin on one S, it has 3 O at 1.93 Å and 3 S at 2.56 Å, where Hf had 3 O at 2.08 Å and 4 S at 2.57 to 2.71 Å (of which 1 S is now 2.99 Å away).", "With self-interaction taken out, the study in r²SCAN traps a hole 0.83 eV from the valence-band top, at a charge of 0. Methods can differ by half an eV or more on such a carrier, even on one structure.", "HSE06 often makes so wide a gap too narrow, by a few tenths of an eV or, in the widest, by over 2 eV, so levels may lie further from one edge or both than is given, and one just inside the true gap may be missed.", "The remaining notes are on the crystal's structure and ground state.", "Learned potentials relaxed some other structures of this formula and put them higher, and DFT didn't calculate them, so one may still be lower."]}, "run_times": {"this_property": ["Our DFT code, r²SCAN single point (12 atoms, 54 k-points): 14 s on 4 vCPUs (Intel Xeon).", "Our DFT code, HSE06 single point with band energies (12 atoms, 32 k-points, bands at 2 k-points): 25 s on 16 vCPUs (AMD EPYC).", "Our DFT code, r²SCAN single point with band energies (12 atoms, 5×5×5 k-mesh, bands at 4 k-points): 9 s on 4 vCPUs (AMD EPYC).", "Our DFT code, r²SCAN DFPT Γ-point phonons, permittivity and Born charges with their ground state (12 atoms, 54 k-points, further k-points of its own for the field's response): 19 s on 16 vCPUs (AMD EPYC).", "pydefect, finite-size charge corrections, 12 runs: 2 to 3 s each on 4 vCPUs, summing to 30 s.", "Its runs, timed or not, include those on the perfect crystal, and the semilocal search for the defect's structures."]}}